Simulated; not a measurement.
{"formula": "Al(SH)S", "space_group": "Cmc2_1", "property": "Bader charges", "method": {"name": "r²SCAN+rVV10, with Bader's analysis of the density", "program": "our DFT code", "known_error": "In our tests on over 100 crystals, our DFT code's and VASP's mean charges of an element differed by 0.01 e in the median, and by about 0.3 e at most, in perchlorates, where our DFT code's match a calculation with all the electrons."}, "notes": ["Sites are numbered by element in the order of the structure's list, and are given only where an element's atoms differ by 0.05 e or more.", "A Bader charge is not an oxidation state: in a salt it's usually smaller, and in an alloy it also counts how the atoms share the space.", "Our own script averages the atoms' charges, and gives any maximum of the density on a bond between two like atoms of a non-metal or metalloid to those atoms.", "The remaining notes are on the crystal's structure and ground state.", "The gap in r²SCAN+rVV10 is typically 20 to 30% too narrow, by our tests."], "values": {"mean_charges_e": {"Al": 2.37, "H": 0.02, "S": -1.2}, "charges_of_unlike_sites_e": {"S1": -1.58, "S2": -0.81}, "mean_basin_volumes_Å3": {"Al": 4.6, "H": 7.0, "S": 28.2}}, "structure": {"cell": {"a": 3.456, "b": 16.533, "c": 4.846}, "sites": [["Al", "4a", 0, 0.1908, 0], ["H", "4a", 0, 0.4347, 0.2621], ["S", "4a", 0, 0.2069, 0.502], ["S", "4a", 0, 0.4093, 0.5264]], "relaxed_in": "r²SCAN+rVV10", "starting_structure": "a calculated one, made by putting other elements into a structure from the Materials Project or the Crystallography Open Database and relaxing it with the learned potential PET-OMat"}, "ground_state": {"method": "r²SCAN+rVV10", "program": "our DFT code", "energy_above_hull_meV_per_atom": 15, "magnetic_order": "none"}, "run_times": {"this_property": ["Our DFT code, r²SCAN+rVV10 single point with Bader charges (8 atoms, 336 k-points): 22 s on 4 vCPUs (Intel Xeon)."]}}